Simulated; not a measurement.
{"material": "amorphous SiO₂/largely crystalline HfO₂ with an oxide layer of 75% Ba and 25% Yb", "family": "dipole layers between amorphous silica and largely crystalline hafnia", "design": {"dopant": "Yb", "codopant": "Ba", "share": 75}, "added_cations_1e14_per_cm2": {"Ba": 5.44, "Yb": 1.81}, "method": "Learned potentials made this structure. NEP89 quenched the two films, and PET-MAD relaxed them, and then, with every mass set to 25 u, melted the middle of the stack at 5000 K, held it at 3200 K for 4.5 ps, cooled it to 1400 K in 9 ps and then to 100 K, and relaxed it. r²SCAN in VASP at 420 eV (PAW, Γ point, dipole correction) then relaxed it for up to 12 steps, towards 0.12 eV/Å. Atoms tagged 0 stayed where the potentials put them, and those tagged 2 moved as one body. A threshold shift is the vacuum step of a blank, which is the same stack with a layer of HfO₂, less this stack's. The learned potential is poor for open 4f shells, so it melted Lu in place of Yb, and only the DFT relaxation tells the two apart. There Yb is trivalent, with its 4f electrons held in the core, so their levels are left out of the gap. Our DFT code has no PAW file of Eu, Gd or Yb with 4f in the core, so VASP calculated these cells. The undoped ones are our DFT code's.", "check_against_measurements": "This method missed its check: for six elements, differences between mean shifts were 0.32 V off, where 0.25 was allowed and predicting no change gives 0.44. That supports a large change's direction, and not its size. The other quantities are unchecked. No measured shift was compared for Ba. No measured shift was compared for Yb.", "limits": "There is no silicon channel, gate metal or fixed charge, and the layer was put at the interface by hand. The potentials have no explicit long-range electrostatics. PET-MAD's energies favour large dipoles more than r²SCAN's do, so it probably exaggerates differences between layers. The slab's free faces can set its gap. The melt's height is fixed by an assumed volume for each oxide, which the added thickness mostly repeats.", "note": "This is one small glass. Its step scatters from glass to glass by 0.6 to 1.2 V, depending on the layer, so only the mean of many is a prediction. A state's shares are of its weight inside VASP's PAW spheres, and another division would give other shares.", "zero_of_the_shifts": "The blank only adds HfO₂ to HfO₂, which should shift nothing, yet its vacuum step lies 0.26 ± 0.05 V from that of the stack with no layer, for an unknown cause. So the zero of these shifts is unsure by about that much, and those from the blank were mostly more negative than the measured ones.", "threshold_shift_of_all_cells_V": {"mean": -1.179, "standard_error": 0.086, "cells": 127, "mean_from_the_stack_with_no_layer": -0.911}, "r2SCAN": {"vacuum_step_hafnia_less_silica_eV": 0.404, "slab_gap_eV": 3.534, "highest_filled_state_shares": {"O": 0.95, "Si": 0.0, "Hf": 0.05, "Yb": 0.0, "Ba": 0.0}, "lowest_empty_state_shares": {"O": 0.58, "Si": 0.38, "Hf": 0.01, "Yb": 0.02, "Ba": 0.01}, "threshold_shift_V": -1.773, "largest_force_left_eV_per_angstrom": 0.223, "dopants": {"Ba": {"effective_coordination_number": 5.91, "oxygen_bond_angstrom": 2.729, "share_of_its_oxygens_on_Si": 0.55, "share_of_its_oxygens_on_Hf": 0.55}, "Yb": {"effective_coordination_number": 4.49, "oxygen_bond_angstrom": 2.141, "share_of_its_oxygens_on_Si": 0.33, "share_of_its_oxygens_on_Hf": 0.67}}, "Si_O_Si_bridges": 43, "oxygens_on_one_Si": 10, "O_O_bonds": 0}, "structure_from_the_learned_potentials": {"cell_angstrom": [10.5, 10.5, 30.0], "elements": "O O Si O O O O Si Si O O Si O O O Si O O Si Si Si O O Si O O O Si O O Si Si O O O O O Si Si O O O Si Si O O Si O O Si O O O O O O O O O Si O Si Si O O O O Si Si O O Si Hf O O O Hf Hf O O O Hf O Hf O Hf Hf O O Hf Hf O O O O Hf O O O O Hf Hf O Hf Hf O O O O O O O O O Hf Hf Hf Hf O O O O O Hf O O Hf O O O O Hf O O O Hf Hf O O O Hf O O O O O Yb Ba Yb O O Ba O Ba Ba O Ba Ba O O O", "tags": "10001011101011000110110111110011001110110101000100010101111001010000100011221212111121222222212221121212211211221112122212211111111212221122122111111111111111111", "positions_angstrom": [[9.807, 3.277, 10.095], [0.514, 7.755, 8.275], [7.578, 5.099, 6.314], [5.448, 2.96, 7.668], [9.84, 1.038, 11.556], [6.96, 9.418, 6.097], [0.243, 8.15, 14.48], [9.219, 4.684, 10.834], [2.619, 0.561, 9.671], [1.35, 4.02, 5.73], [1.041, 0.243, 14.049], [0.034, 3.964, 6.714], [1.293, 1.485, 9.796], [5.284, 4.043, 14.543], [3.249, 5.728, 5.96], [6.077, 6.374, 8.568], [7.47, 6.648, 5.74], [9.687, 5.968, 9.918], [10.268, 1.749, 10.222], [3.808, 7.034, 6.724], [6.315, 3.474, 10.752], [7.544, 4.535, 10.845], [5.039, 7.69, 5.895], [8.426, 0.307, 12.459], [3.796, 7.868, 11.297], [6.85, 10.266, 13.234], [7.775, 10.331, 10.924], [5.169, 6.983, 11.545], [6.71, 7.757, 8.001], [0.316, 5.029, 7.905], [7.575, 0.752, 9.664], [4.56, 4.149, 13.091], [4.504, 6.445, 8.098], [2.979, 3.756, 7.801], [9.796, 4.8, 12.323], [3.018, 3.815, 13.033], [10.238, 6.257, 16.097], [4.164, 3.02, 8.625], [0.89, 7.376, 15.817], [9.371, 9.514, 12.938], [4.05, 3.232, 5.477], [1.844, 6.092, 9.809], [5.555, 2.891, 6.062], [0.432, 9.426, 13.452], [9.461, 0.794, 8.908], [3.743, 1.508, 9.033], [9.966, 0.881, 7.378], [7.099, 2.187, 10.139], [0.534, 10.145, 7.066], [2.902, 4.169, 6.21], [2.411, 9.718, 8.805], [5.953, 6.57, 10.192], [6.595, 4.036, 5.55], [4.76, 5.66, 12.397], [0.008, 2.388, 7.102], [5.688, 8.609, 15.094], [6.063, 7.906, 12.559], [3.128, 0.04, 11.1], [1.585, 8.807, 12.378], [0.559, 6.25, 8.916], [9.084, 4.483, 6.148], [5.674, 9.201, 13.58], [1.488, 8.949, 7.72], [4.928, 3.769, 9.906], [8.576, 0.774, 6.568], [6.12, 1.372, 5.887], [6.996, 5.216, 7.849], [7.029, 0.372, 6.823], [3.126, 9.201, 11.984], [2.605, 8.134, 6.834], [6.599, 0.377, 8.447], [6.583, 7.89, 6.376], [1.791, 2.072, 18.228], [10.244, 5.18, 19.153], [6.629, 5.49, 24.515], [1.71, 0.242, 22.709], [3.884, 3.587, 20.29], [2.821, 8.989, 22.991], [7.985, 3.672, 18.59], [9.487, 3.741, 22.51], [8.716, 7.296, 18.364], [8.869, 5.367, 17.33], [5.249, 0.723, 15.14], [9.162, 3.721, 20.278], [4.187, 1.992, 24.479], [7.286, 0.22, 20.362], [0.235, 0.239, 24.096], [4.24, 0.243, 22.515], [9.436, 1.992, 24.47], [2.824, 1.992, 23.0], [8.071, 5.49, 22.987], [9.434, 5.495, 24.466], [6.631, 8.985, 24.515], [2.292, 0.103, 18.553], [1.378, 1.99, 24.523], [5.486, 0.237, 24.1], [4.238, 3.739, 22.516], [8.062, 8.85, 20.877], [0.779, 8.479, 17.054], [6.957, 3.738, 22.708], [1.712, 5.733, 19.401], [5.484, 7.237, 24.093], [10.138, 0.56, 16.903], [5.485, 3.738, 24.101], [8.073, 1.989, 22.993], [5.174, 4.53, 19.08], [3.036, 5.392, 20.872], [1.708, 3.74, 22.71], [2.727, 7.129, 18.467], [2.972, 9.182, 20.674], [9.485, 7.239, 22.504], [6.957, 0.239, 22.706], [10.341, 2.46, 19.02], [8.008, 9.111, 16.195], [9.025, 2.071, 17.448], [0.232, 3.74, 24.098], [6.343, 10.242, 16.512], [2.821, 5.492, 22.993], [1.377, 5.493, 24.517], [9.489, 0.244, 22.508], [2.3, 3.901, 18.959], [4.235, 7.238, 22.509], [6.63, 1.986, 24.519], [1.682, 8.787, 19.215], [8.234, 2.02, 20.88], [10.229, 9.262, 19.447], [4.099, 0.344, 19.844], [5.754, 1.705, 20.087], [0.823, 7.244, 20.362], [1.853, 2.24, 16.369], [4.963, 10.084, 17.849], [0.232, 7.24, 24.09], [8.275, 5.555, 20.84], [1.704, 7.24, 22.698], [4.188, 8.988, 24.466], [8.071, 8.989, 22.985], [9.394, 9.322, 17.59], [7.272, 5.748, 16.351], [6.955, 7.239, 22.698], [1.379, 8.987, 24.515], [9.326, 7.354, 20.291], [9.436, 8.991, 24.461], [4.186, 5.493, 24.471], [3.917, 2.115, 18.49], [5.646, 9.65, 20.338], [5.694, 3.156, 12.253], [6.497, 2.164, 14.35], [0.419, 2.738, 14.176], [5.948, 2.763, 18.258], [2.356, 6.925, 15.429], [7.879, 0.224, 18.418], [1.693, 5.954, 12.2], [4.096, 9.559, 13.236], [2.893, 10.358, 15.824], [4.616, 6.06, 16.255], [8.335, 1.66, 13.385], [8.169, 7.175, 14.354], [5.377, 7.161, 20.257], [9.448, 3.603, 16.32], [7.098, 1.833, 16.52], [2.967, 1.866, 20.852]]}, "structure_after_r2SCAN": {"cell_angstrom": [10.5, 10.5, 30.0], "elements": "O O Si O O O O Si Si O O Si O O O Si O O Si Si Si O O Si O O O Si O O Si Si O O O O O Si Si O O O Si Si O O Si O O Si O O O O O O O O O Si O Si Si O O O O Si Si O O Si Hf O O O Hf Hf O O O Hf O Hf O Hf Hf O O Hf Hf O O O O Hf O O O O Hf Hf O Hf Hf O O O O O O O O O Hf Hf Hf Hf O O O O O Hf O O Hf O O O O Hf O O O Hf Hf O O O Hf O O O O O Yb Ba Yb O O Ba O Ba Ba O Ba Ba O O O", "tags": "10001011101011000110110111110011001110110101000100010101111001010000100011221212111121222222212221121212211211221112122212211111111212221122122111111111111111111", "positions_angstrom": [[9.9, 3.275, 10.136], [0.514, 7.755, 8.275], [7.578, 5.099, 6.314], [5.448, 2.96, 7.668], [9.889, 0.952, 11.526], [6.96, 9.418, 6.097], [0.56, 7.935, 14.279], [9.253, 4.686, 10.824], [2.669, 0.531, 9.694], [1.35, 4.02, 5.73], [1.421, 0.026, 13.906], [0.034, 3.964, 6.714], [1.335, 1.446, 9.822], [5.334, 3.982, 14.456], [3.249, 5.728, 5.96], [6.077, 6.374, 8.568], [7.47, 6.648, 5.74], [9.671, 5.962, 9.871], [10.315, 1.732, 10.246], [3.808, 7.034, 6.724], [6.382, 3.386, 10.723], [7.598, 4.461, 10.82], [5.039, 7.69, 5.895], [8.557, 0.023, 12.402], [4.007, 7.776, 11.147], [7.304, 9.585, 13.148], [7.851, 10.197, 10.846], [5.228, 6.755, 11.516], [6.71, 7.757, 8.001], [0.316, 5.029, 7.905], [7.652, 0.685, 9.64], [4.594, 3.95, 13.016], [4.504, 6.445, 8.098], [2.979, 3.756, 7.801], [9.802, 4.901, 12.312], [3.075, 3.518, 12.938], [10.707, 5.99, 15.85], [4.164, 3.02, 8.625], [1.31, 7.15, 15.561], [9.712, 9.353, 12.751], [4.05, 3.232, 5.477], [1.847, 6.076, 9.801], [5.555, 2.891, 6.062], [0.739, 9.251, 13.303], [9.461, 0.794, 8.908], [3.743, 1.508, 9.033], [9.966, 0.881, 7.378], [7.197, 2.122, 10.116], [0.534, 10.145, 7.066], [2.902, 4.169, 6.21], [2.411, 9.718, 8.805], [6.06, 6.438, 10.174], [6.595, 4.036, 5.55], [4.648, 5.412, 12.2], [0.008, 2.388, 7.102], [5.862, 8.456, 15.104], [6.115, 7.447, 12.681], [3.303, -0.021, 11.061], [1.848, 8.636, 12.205], [0.559, 6.25, 8.916], [9.084, 4.483, 6.148], [5.924, 8.886, 13.548], [1.488, 8.949, 7.72], [4.977, 3.709, 9.903], [8.576, 0.774, 6.568], [6.12, 1.372, 5.887], [6.996, 5.216, 7.849], [7.029, 0.372, 6.823], [3.376, 9.092, 11.878], [2.605, 8.134, 6.834], [6.599, 0.377, 8.447], [6.583, 7.89, 6.376], [2.376, 1.883, 18.079], [10.811, 4.944, 18.895], [7.217, 5.265, 24.229], [2.298, 0.017, 22.423], [4.393, 3.405, 20.056], [3.409, 8.764, 22.705], [8.56, 3.472, 18.386], [10.075, 3.515, 22.224], [9.224, 7.026, 18.112], [9.35, 5.108, 17.099], [5.757, 0.594, 14.876], [9.754, 3.49, 20.041], [4.775, 1.767, 24.193], [7.821, -0.014, 20.135], [0.823, 0.013, 23.81], [4.828, 0.017, 22.229], [10.024, 1.766, 24.184], [3.412, 1.766, 22.714], [8.659, 5.264, 22.701], [10.022, 5.269, 24.18], [7.218, 8.76, 24.229], [2.828, -0.1, 18.313], [1.966, 1.765, 24.237], [6.074, 0.011, 23.814], [4.826, 3.514, 22.23], [8.623, 8.62, 20.603], [1.24, 8.247, 16.794], [7.544, 3.512, 22.422], [2.256, 5.555, 19.12], [6.072, 7.012, 23.807], [10.493, 0.277, 16.534], [6.073, 3.513, 23.815], [8.661, 1.764, 22.706], [5.751, 4.34, 18.949], [3.545, 5.201, 20.605], [2.295, 3.515, 22.423], [3.25, 6.959, 18.167], [3.498, 8.98, 20.414], [10.073, 7.013, 22.218], [7.545, 0.013, 22.419], [10.908, 2.201, 18.772], [8.368, 8.82, 16.015], [9.553, 1.804, 17.258], [0.82, 3.514, 23.812], [6.821, 10.106, 16.288], [3.409, 5.266, 22.707], [1.965, 5.267, 24.231], [10.077, 0.018, 22.222], [2.856, 3.742, 18.68], [4.823, 7.012, 22.223], [7.218, 1.761, 24.233], [2.197, 8.599, 18.963], [8.801, 1.8, 20.597], [10.738, 9.034, 19.146], [4.654, 0.114, 19.623], [6.302, 1.444, 19.925], [1.365, 7.046, 20.075], [2.314, 1.977, 16.215], [5.476, 9.985, 17.639], [0.82, 7.014, 23.804], [8.857, 5.327, 20.578], [2.292, 7.015, 22.412], [4.775, 8.762, 24.179], [8.659, 8.763, 22.699], [9.83, 9.067, 17.332], [7.742, 5.407, 16.1], [7.543, 7.014, 22.412], [1.967, 8.761, 24.229], [9.878, 7.128, 20.034], [10.024, 8.765, 24.174], [4.773, 5.267, 24.184], [4.486, 1.955, 18.293], [6.202, 9.398, 20.058], [5.791, 3.028, 12.213], [6.805, 2.269, 14.406], [0.866, 2.491, 14.11], [6.535, 2.567, 18.164], [2.755, 6.713, 15.066], [8.405, 0.007, 18.181], [1.829, 5.824, 12.225], [4.414, 9.402, 13.094], [3.365, 10.165, 15.636], [5.02, 6.008, 16.154], [8.303, 1.361, 13.302], [8.547, 6.927, 14.089], [6.036, 6.902, 20.033], [9.918, 3.342, 16.117], [7.557, 1.682, 16.392], [3.495, 1.667, 20.575]]}, "run_times": ["melt and quench of 2 cells with the learned potential PET-MAD, 64 runs (161 atoms): 2,278 to 5,481 s each on 4 vCPUs (AMD EPYC, Intel Xeon).", "r²SCAN relaxation in VASP, 127 runs (161 atoms): 1,347 to 9,140 s each on 16 vCPUs (AMD EPYC, Intel Xeon).", "HSE06 single point in VASP, 4 runs (161 atoms): 1,898 to 2,344 s each on 16 vCPUs (AMD EPYC)."]}